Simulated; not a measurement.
{"step": "Ru(CH2CHCH2)(cod)* → Ru(cod)* + CH2CHCH2*", "abbreviations": {"cod": "1,5-cyclooctadiene, C8H12"}, "face": "Ru(0001)", "about": "Part of a network of reactions for the thermal atomic layer deposition of Ru on itself. The slab was cut from the crystal at rev-vdW-DF2's lattice (a = 2.711, c = 4.276 Å), and is 6.4 Å thick, with its lowest 50% of atoms held. In rev-vdW-DF2's tests of this slab with Cl, CO and an adatom, a finer k-mesh than the energies' moved an energy of adsorption by up to 0.01 eV (0.5%), a wider cell (where the site was the same) by 0.01 eV (0.6%), and more held layers by 0.07 eV (3.3%), where the percentages are of those energies' mean size.", "method": "Plane-wave PAW DFT in our DFT code. rev-vdW-DF2 made the structures and vibrations, from starts that learned potentials proposed, and r²SCAN+rVV10, optB88-vdW and RPBE are single points on those structures. optB88-vdW is close kin to rev-vdW-DF2, so their agreement shows little, and RPBE has no dispersion, so it binds large fragments too weakly. A star marks what is adsorbed. Each fragment is alone in its cell on a clean face, where a film that grows is crowded and rough. Energies are electronic, with no zero-point energy unless they say so. The slab is Ru100, with its lowest 50 atoms held, in a cell of 1.59 nm² by 25 Å, with a dipole correction. Its k-mesh is 2×2 shifted for structures and 3×3 shifted for energies, which are extrapolated from a Gaussian smearing of 0.2 eV. Each energy had a search for lower electronic states. rev-vdW-DF2's also tested for a magnet, and the other methods have spin only where it found one. Wavenumbers are with the slab held still, so by the reduced mass the stretch of a bond to one of its atoms is too low, by up to about half where that atom is much the lighter. Reactants and products are each at their lowest found, and apart, from runs that aren't among those timed here. Atoms count as bonded within 1.22 times the sum of their covalent radii plus 0.1 Å, and hollows of different stacking aren't told apart.", "search": "The learned potential PET-MAD began 32 scans, and refined the lowest, which it also tried at 24 other places. Another learned potential climbed from 32 copies of the lowest tops. DFT tried 4 of the lowest paths, and a lower one may exist. Moves between sites and conformers are taken to be faster than the step. One calculator jumped between all these structures, which is the likely cause of any warning on its trajectory's energy.", "known_errors": ["Against 15 barriers of small molecules on Ru, Rh, Ir and NiAl, derived from measurements (three are those of functionals that match molecular beams, one of them RPBE), the mean absolute error was 0.41 eV (46% of the mean size) in rev-vdW-DF2, 0.50 (55%) in r²SCAN+rVV10, 0.35 (39%) in optB88-vdW and 0.16 (18%) in RPBE. On average rev-vdW-DF2 put the 7 from the gas 0.56 eV (77%) too low, the 5 splittings on the surface 0.29 eV (31%) too low and the 3 recombinations 0.28 eV (22%) too high. In rev-vdW-DF2, 29 differences between them of over 0.2 eV (0.87 on average) were 58% off, and 86% had the right sign. So rev-vdW-DF2 missed our pass mark (0.2 eV and 25%, with differences under 50% off and 85% right in sign). RPBE met it. Trends between faces are barely tested. No measured case had a halogen, a precursor or a large ligand, or was on Mo or a silicide.", "In all 26 whole reactions that were checked against tabulated enthalpies (of metal halides, carbonyls and RuO₄), all four methods put the way from the gaseous precursor to the film too far uphill, by a mean 1.6 to 1.9 eV a molecule (47% to 57% of the mean size). Their spread doesn't show this error, and how it's shared among the steps is unknown.", "A random 162 steps were searched again on PET-MAD alone, about three times as hard and from another seed. In rev-vdW-DF2 its top was over 0.1 eV lower (about 14% of a typical barrier) in 24, and that much higher in 11. Only 10 of the lower ones were converged saddles that lead to the products, and those were at most 0.5 eV lower.", "As a test of the program alone, VASP made r²SCAN+rVV10 single points on the same structures for 1099 steps of smaller fragments without spin. Its barriers differed from our DFT code's by a mean 0.004 eV (0.6% of their mean size), and by at most 0.03."], "outcome": "The top is a saddle that was converged on DFT's forces, with a negative curvature along its mode. DFT relaxations from its two sides gave the structures before and after it. Those could stop at 0.05 eV/Å, so either may be a shelf and no true minimum.", "top_above_the_reactants_eV": {"rev-vdW-DF2": 0.23, "r²SCAN+rVV10": 0.27, "optB88-vdW": 0.16, "RPBE": 0.08, "range": "0.19 eV, 103% of their mean size (0.11 eV without RPBE)"}, "reaction_energy_eV": {"rev-vdW-DF2": -0.22, "r²SCAN+rVV10": -0.25, "optB88-vdW": -0.23, "RPBE": -0.41, "range": "0.19 eV, 68% of their mean size (0.03 eV without RPBE)", "signs": "agree"}, "rates": {"about": "By transition-state theory, at kT/h over the highest in free energy of the top and the two sides, with no tunnelling, diffusion or count of equivalent paths. Where two fragments meet, a constant is per site, and is to be multiplied by both coverages. The adsorbate's atoms vibrate harmonically on a rigid slab, with imaginary modes and those under 50 cm⁻¹ raised to that, which understates the entropy of what is loosely bound.", "°C": [200, 300, 400], "forward": {"rev-vdW-DF2_zero_point_change_to_the_top_eV": -0.02, "rev-vdW-DF2_prefactor_over_the_top_at_300_°C_per_s": "3.2e+13", "log10_rate_constant_per_s": {"rev-vdW-DF2": [11.2, 11.7, 12.0], "r²SCAN+rVV10": [10.8, 11.3, 11.7], "optB88-vdW": [12.0, 12.3, 12.5], "RPBE": [12.8, 13.0, 13.1], "range": [2.0, 1.7, 1.4], "range_without_RPBE": [1.2, 1.0, 0.8]}}, "backward": {"rev-vdW-DF2_zero_point_change_to_the_top_eV": -0.02, "rev-vdW-DF2_prefactor_over_the_top_at_300_°C_per_s": "5.1e+12", "log10_rate_constant_per_s": {"rev-vdW-DF2": [8.2, 9.0, 9.6], "r²SCAN+rVV10": [7.3, 8.3, 9.0], "optB88-vdW": [8.8, 9.5, 10.0], "RPBE": [7.7, 8.6, 9.2], "range": [1.5, 1.2, 1.0], "range_without_RPBE": [1.5, 1.2, 1.0]}}}, "in_rev-vdW-DF2": {"apart": {"Ru(CH2CHCH2)(cod)*": "Ru to 3 Ru; C to 2 Ru; H to 1 Ru; C to 1 Ru (×2)", "Ru(cod)*": "Ru to 3 Ru", "CH2CHCH2*": "C to 3 Ru (×2); C to 1 Ru"}, "along_the_path": {"before": {"eV_against_the_top_on_the_structures_mesh": -0.21, "parting_Ru1–C7_Å": 2.5, "bonded": "Ru to 3 Ru; C to 2 Ru; H to 1 Ru; C to 1 Ru (×2)"}, "top": {"eV_against_the_top_on_the_structures_mesh": 0.0, "parting_Ru1–C7_Å": 3.07, "bonded": "Ru to 3 Ru; C to 3 Ru; C to 1 Ru; C to 2 Ru"}, "after": {"eV_against_the_top_on_the_structures_mesh": -0.36, "parting_Ru1–C7_Å": 4.08, "bonded": "Ru to 3 Ru; C to 1 Ru (×2); C to 2 Ru"}}, "at_the_top": {"bonds_to_the_slab_Å": {"Ru1–Ru(s)": [2.5, 2.57, 2.86], "C2–Ru(s)": [2.35, 2.43, 2.45], "C5–Ru(s)": [2.11], "C7–Ru(s)": [2.34, 2.51]}, "own_bonds_Å": {"C2–C5": 1.46, "C5–C7": 1.45, "C7–H8": 1.14, "Ru1–C10": 2.14, "Ru1–C12": 2.17, "C10–C12": 1.43, "C12–C14": 1.52, "C14–C17": 1.54, "Ru1–C20": 2.15, "C17–C20": 1.51, "Ru1–C22": 2.18, "C20–C22": 1.42, "C22–C24": 1.52, "C10–C27": 1.51, "C24–C27": 1.54}, "bader_charge_e": -0.35, "bader_charges_e": {"Ru1": 0.34, "C2": -0.25, "C5": -0.1, "C7": -0.24, "C10": -0.13, "C12": -0.12, "C14": 0.05, "C17": 0.06, "C20": -0.12, "C22": -0.11, "C24": 0.05, "C27": 0.04}, "work_function_eV": {"clean": 5.29, "with_it": 4.25}, "d_band_centre_of_the_bonded_atoms_when_clean_eV": -1.46, "largest_move_of_a_slab_atom_Å": 0.08, "wavenumbers_cm-1": "20 37 51 63 73 90 114 121 167 192 198 242 252 263 272 301 354 364 425 439 457 474 479 535 575 643 648 666 756 759 778 784 818 818 844 862 898 918 927 952 957 962 967 985 988 1046 1068 1106 1117 1125 1138 1162 1175 1211 1211 1252 1261 1275 1288 1303 1307 1318 1326 1339 1372 1406 1420 1427 1435 1454 2400 2669 2670 2689 2864 2892 2893 2898 2927 2947 2952 2959 2979 2984 2989 3005 3043", "structure_Å": "Ru1 0.00 0.00 2.09; C2 -3.00 2.92 1.85; H3 -3.93 3.37 2.27; H4 -2.97 1.82 2.09; C5 -1.78 3.66 2.15; H6 -1.84 4.62 2.67; C7 -0.49 3.02 1.93; H8 -0.44 1.95 2.33; H9 0.39 3.58 2.32; C10 -1.24 -1.59 2.81; H11 -2.11 -1.84 2.16; C12 -1.41 -0.47 3.67; H13 -2.30 0.14 3.49; C14 -0.83 -0.40 5.08; H15 -1.56 0.09 5.75; H16 -0.70 -1.42 5.47; C17 0.50 0.37 5.09; H18 1.10 0.09 5.98; H19 0.29 1.45 5.19; C20 1.28 0.16 3.82; H21 2.02 0.95 3.60; C22 1.54 -1.09 3.19; H23 2.46 -1.15 2.60; C24 1.02 -2.44 3.68; H25 1.72 -3.22 3.33; H26 1.05 -2.46 4.78; C27 -0.39 -2.79 3.17; H28 -0.28 -3.42 2.24; H29 -0.92 -3.45 3.88; Ru(s) -1.72 -1.06 0.08; Ru(s) 1.05 -1.08 0.01; Ru(s) -0.31 1.34 0.00; Ru(s) -3.10 1.29 0.03; Ru(s) -4.44 3.64 0.03; Ru(s) -1.71 3.68 0.04; Ru(s) 1.02 3.65 0.03"}}, "notes": ["Whatever has over nine atoms other than H is in a wider cell than the rest. Each energy is taken against its own cell's clean slab."], "doubts": ["Some of these results are doubtful; see the notes after them."], "notes_on_the_results": {"doubts": ["On a rigid slab the saddle has no imaginary mode, so its lowest one is left out of the rates."]}, "run_times": ["a search for a fragment's poses with the learned potential PET-MAD (129 atoms): 1,295 s on 16 vCPUs (Intel Xeon).", "a search for a step's saddles with the learned potential PET-MAD (129 atoms): 2,274 s on 16 vCPUs (Intel Xeon).", "rev-vdW-DF2 search for a saddle and its ends in our DFT code, with the learned potential PET-MAD choosing the steps, 2 runs (129 atoms): 1,350 to 3,320 s each on 16 vCPUs (AMD EPYC, Intel Xeon).", "rev-vdW-DF2 relaxation of a slab in our DFT code (100 atoms): 82 s on 16 vCPUs (AMD EPYC).", "rev-vdW-DF2 single point on a slab in our DFT code, with a search for lower electronic states, 3 runs (100 to 129 atoms): 47 to 1,127 s each on 16 vCPUs (AMD EPYC).", "r²SCAN+rVV10 single point on a slab in our DFT code, with a search for lower electronic states, 2 runs (100 to 129 atoms): 266 to 451 s each on 16 vCPUs (AMD EPYC).", "optB88-vdW single point on a slab in our DFT code, with a search for lower electronic states, 2 runs (100 to 129 atoms): 78 to 100 s each on 16 vCPUs (AMD EPYC).", "RPBE single point on a slab in our DFT code, with a search for lower electronic states, 2 runs (100 to 129 atoms): 54 to 113 s each on 16 vCPUs (AMD EPYC).", "searches for saddles and their ends with a learned potential, and not DFT (129 atoms): 10 s on one shared H100.", "rev-vdW-DF2 force constants of an adsorbate by finite differences in our DFT code, 5 runs (129 atoms): 1,245 to 2,805 s each on 16 vCPUs (AMD EPYC, Intel Xeon)."]}